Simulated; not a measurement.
{"formula": "Y4C3", "space_group": "I-43d", "property": "surface energy and band edges", "of": {"face": "(2 1 1)", "terminations": ["Y, with Y at 0.29 Å and C at 0.69 Å beneath it as cut", "Y, with C at 0.58 Å beneath it as cut"]}, "method": {"name": "r²SCAN on a slab", "program": "dft"}, "notes": ["The cut breaks 26.3 Y–C (2.43 to 3.08 Å) bonds per nm², for the two new faces together.", "The slab's two sides differ, so its energy and stress are their means, and any pair of numbers is in the order of the terminations.", "The slab is bare and stoichiometric. A learned potential (PET-OMat) chose its cut.", "The remaining notes are on the crystal's structure and ground state.", "In an intermetallic compound, boride, carbide or silicide of a transition metal, the gap in r²SCAN can be too wide as well as too narrow."], "caution": "Some of these results are doubtful; see the notes after them.", "structure": {"cell": {"a": 7.879}, "sites": [["Y", "16c", 0.0447, 0.0447, 0.0447], ["C", "12a", 0.375, 0, 0.25]], "relaxed_in": "r²SCAN", "starting_structure": "a calculated one from the Alexandria database", "slab": {"atoms": 84, "thickness_A": 19.3, "surface_cell": {"a": 6.82, "b": 11.14, "gamma": 90.0}}}, "values": {"mean_surface_energy_J_per_m2": null, "ionisation_energy_eV": null, "electron_affinity_eV": null}, "ground_state": {"method": "r²SCAN", "program": "dft", "energy_above_hull_meV_per_atom": 52, "magnetic_order": "none"}, "notes_on_the_results": {"notes": ["As cut, the slab has an electric field inside, from a polar cut or from charge that passes between its sides, and it wasn't relaxed. Another termination of this face needn't have one. Such a field tilts a slab's levels, and makes its energy depend on its thickness. So its figures are unreliable, and none is given as a value."], "on_the_method": {"known_error": "None applies, since it gives no value."}}, "run_times": {"this_property": ["The learned potential PET-OMat, first guess at the structure, which DFT may not use (14 atoms): 10 s on 4 vCPUs (AMD EPYC).", "The learned potential PET-OMat, screening and relaxations of candidate slabs, 3 runs (at most 128 atoms): from 2.2 min (1 face) to 4.5 min (9 faces) on 16 vCPUs (AMD EPYC), summing to 9.4 min.", "r²SCAN relaxation in a fixed cell, 11 runs (cell with vacuum): from 32 s (42 atoms, 9 k-points, 8 steps) to 4.1 min (84 atoms, 24 k-points, 6 steps) on 16 vCPUs (AMD EPYC), summing to 20 min.", "r²SCAN single point, 24 runs: from 12 s (14 atoms, 165 k-points) to 5.2 min (84 atoms, 40 k-points, cell with vacuum) on 16 vCPUs (AMD EPYC), summing to 44 min.", "r²SCAN single point, 3 runs (14 atoms): from 27 s (144 k-points) to 99 s (768 k-points) on 4 vCPUs (AMD EPYC), summing to 2.6 min.", "r²SCAN single point with band energies, 2 runs (cell with vacuum): 89 s (70 atoms, 16 k-points, bands at 16 k-points) and 5.0 min (84 atoms, 40 k-points, bands at 17 k-points) on 16 vCPUs (AMD EPYC).", "r²SCAN single point with band energies, 2 runs (14 atoms, bands at 1 k-point): 9 s (4×4×4 k-mesh) and 10 s (5×5×5 k-mesh) on 4 vCPUs (AMD EPYC).", "HSE06 single point, 5 runs: from 15 s (14 atoms, 4×4×4 k-mesh) to 3.4 min (56 atoms, 6 k-points, cell with vacuum) on 16 vCPUs (AMD EPYC), summing to 10 min.", "Together these used 24 vCPU-hours.", "These runs were for 6 cuts of its faces together."]}}